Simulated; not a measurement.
{"formula": "V2Ni12P7", "space_group": "P-6", "property": "relaxed structure and formation energy", "method": {"name": "r²SCAN", "program": "dft", "known_error": "On magnetic metals in our tests, it missed measured formation enthalpies by 0.08 eV per atom and volumes by 2% on average. Its competing phases and elements may have used any of our builds. Put on one zero, their energies agreed within 0.13 meV per atom in nine of ten, but about one magnetic run in fifty ended in another state."}, "notes": ["A learned potential took the relaxation's first steps, and DFT finished it. No distortion of lower symmetry was looked for, except any that an order of spins or orbitals brings, so the crystal may be unstable against one.", "The hull is built from a list of measured and predicted phases of these elements, in the same method. Most of those were relaxed by a learned potential and then loosely by DFT, which in a few left the potential's cell as it was.", "In our tests the cohesive energies of 22 transition metals missed by 0.4 eV per atom on average, and a compound carries its elements' errors in proportion.", "The states at the Fermi level are averaged over about 0.1 eV.", "A label such as V1 counts that element's sites, in the structure's order.", "The formation energy is relative to bcc V, ferromagnetic fcc Ni and black P (measured enthalpies usually start from red P or else from white P, which lies higher).", "Our list of phases has no other structure of this formula, so none was compared.", "r²SCAN can give a metal moments that are too large, or that the real one lacks, and can choose the wrong order."], "caution": "Some of these results are doubtful; see the notes after them.", "values": {"formation_energy_eV_per_atom": -0.586, "energy_above_hull_meV_per_atom": 25, "cohesive_energy_eV_per_atom": 4.82, "band_gap_eV": 0.0, "states_at_fermi_level_per_eV_per_atom": 0.42, "unenhanced_sommerfeld_coefficient_mJ_per_K2_per_mol_of_atoms": 0.98, "density_g_per_cm3": 7.14, "volume_Å3_per_atom": 11.33, "magnetic_order": "antiferromagnetic", "kind_of_order_is_decided_in_this_method": true, "net_moment_μB_per_formula_unit": 0.0, "dimensions_of_bonding": 3, "is_polar": false, "nearest_neighbours_Å": {"Ni–P": 2.13, "V–P": 2.66}, "neighbours": {"V1 and V2": "6 P at 2.66 to 2.67 Å and 9 Ni at 2.86 to 3.06 Å [VP₆ trigonal prism]", "Ni1": "4 P (1 at 2.13, 1 at 2.19 and 2 at 2.31 Å), 5 Ni (1 at 2.52, 2 at 2.54 and 2 at 2.66 Å) and 2 V at 2.86 Å [NiP₄ tetrahedron, angles 97 to 116°]", "Ni2": "4 P (1 at 2.14, 1 at 2.24 and 2 at 2.25 Å), 7 Ni at 2.49 to 2.63 Å and 1 V at 3.02 Å [NiP₄ tetrahedron, angles 99 to 117°]", "Ni3": "4 P (1 at 2.16, 1 at 2.22 and 2 at 2.26 Å), 5 Ni (2 at 2.49, 2 at 2.54 and 1 at 2.70 Å) and 3 V (2 at 2.89 and 1 at 3.06 Å) [NiP₄ tetrahedron, angles 100 to 113°]", "Ni4": "5 P (1 at 2.31, 2 at 2.43 and 2 at 2.51 Å) and 9 Ni at 2.60 to 2.97 Å", "P1": "9 Ni (3 at 2.14 and 6 at 2.43 Å) [PNi₉ tricapped trigonal prism]", "P2": "7 Ni at 2.13 to 2.51 Å and 2 V at 2.66 Å", "P3": "7 Ni at 2.16 to 2.31 Å and 2 V at 2.67 Å"}, "shortest_distances_of_other_pairs_Å": {"V–V": 3.46}, "lowest_mixture_of_other_formulas": [{"formula": "Ni2P", "space_group": "Fm-3m", "share_of_atoms": 0.714, "formation_energy_eV_per_atom": -0.524, "structure_is_from": "Alexandria"}, {"formula": "VNiP", "space_group": "Pnma", "share_of_atoms": 0.286, "formation_energy_eV_per_atom": -0.829, "structure_is_from": "the Materials Project"}], "energy_above_that_mixture_meV_per_atom": 25}, "structure": {"cell": {"a": 8.913, "c": 3.458}, "sites": [["V", "1a", 0, 0, 0], ["V", "1d", "1/3", "2/3", 0.5], ["Ni", "3j", 0.0994, 0.3944, 0], ["Ni", "3j", 0.3904, 0.2192, 0], ["Ni", "3k", 0.0542, 0.7712, 0.5], ["Ni", "3k", 0.5344, 0.1129, 0.5], ["P", "1e", "2/3", "1/3", 0], ["P", "3j", 0.0892, 0.6281, 0], ["P", "3k", 0.247, 0.0431, 0.5]], "relaxed_in": "r²SCAN", "before_relaxation": {"source": "a guess, made by putting other elements into a known structure and scaling its cell", "space_group": "P-6", "cell": {"a": 8.851, "c": 3.517}, "sites": [["V", "1a", 0, 0, 0], ["V", "1d", "1/3", "2/3", 0.5], ["Ni", "3j", 0.1008, 0.3981, 0], ["Ni", "3j", 0.3894, 0.213, 0], ["Ni", "3k", 0.0539, 0.772, 0.5], ["Ni", "3k", 0.5378, 0.1063, 0.5], ["P", "1e", "2/3", "1/3", 0], ["P", "3j", 0.0808, 0.6301, 0], ["P", "3k", 0.2567, 0.0438, 0.5]]}}, "notes_on_the_results": {"notes": ["Through its 6 P, each V shares faces with 2 V, edges with 12 Ni, and corners with 18 Ni. Through their 4 P, Ni1 and Ni3 each share edges with 3 V and 5 Ni, and corners with 2 V and 14 Ni (Ni–P–Ni 97 to 140°). Through its 4 P, Ni2 shares edges with 1 V and 7 Ni, and corners with 4 V and 12 Ni (Ni–P–Ni 100 to 140°). Through its 5 P, Ni4 shares edges with 1 V and 11 Ni, and corners with 4 V and 12 Ni (Ni–P–Ni 110 to 139°).", "The Ni₂P in the mixture lies 33 meV per atom below a measured form, which is in space group P-62m (COD 1537576).", "In its magnetic order, a distortion shifts atoms by up to 0.08 Å, which is averaged out in the structure that is given."]}, "run_times": {"relaxation_and_ground_state": ["The learned potential PET-OMat, first guess at the structure, which DFT may not use (21 atoms): 16 s on 4 vCPUs (Intel Xeon).", "r²SCAN single point, 2 runs (21 atoms): 38 s (160 k-points, light settings) and 77 s (63 k-points, spin-polarised) on 4 vCPUs (Intel Xeon).", "r²SCAN single point, 13 runs (spin-polarised): from 17 s (21 atoms, 160 k-points, light settings) to 7.2 min (84 atoms, 192 k-points) on 16 vCPUs (Intel Xeon), summing to 29 min.", "r²SCAN single point (84 atoms, 192 k-points, spin-polarised): 15 min on 32 vCPUs (Intel Xeon).", "r²SCAN relaxation, 4 runs (spin-polarised): from 64 s (21 atoms, 275 k-points, 6 steps) to 14 min (84 atoms, 48 k-points, 5 steps) on 16 vCPUs (Intel Xeon), summing to 25 min.", "r²SCAN single point with band energies (84 atoms, 192 k-points, bands at 52 k-points, spin-polarised): 9.3 min on 16 vCPUs (Intel Xeon).", "Together these used 25 vCPU-hours."]}}